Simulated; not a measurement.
{"formula": "Mg3Ag5In", "space_group": "P6_3/mcm", "property": "Bader charges", "method": {"name": "r²SCAN, with Bader's analysis of the density", "program": "our DFT code", "known_error": "In our tests on over 100 crystals, our DFT code's and VASP's mean charges of an element differed by 0.01 e in the median, and by about 0.3 e at most, in perchlorates, where our DFT code's match a calculation with all the electrons."}, "notes": ["Sites are numbered by element in the order of the structure's list, and are given only where an element's atoms differ by 0.05 e or more.", "A Bader charge is not an oxidation state: in a salt it's usually smaller, and in an alloy it also counts how the atoms share the space.", "Our own script averages the atoms' charges, and gives any maximum of the density on a bond between two like atoms of a non-metal or metalloid to those atoms.", "Electrons between the atoms, as in an electride, count as an atom's unless the density has a maximum there."], "values": {"mean_charges_e": {"Mg": 1.57, "Ag": -0.91, "In": -0.16}, "charges_of_unlike_sites_e": {"Ag1": -0.68, "Ag2": -1.06}, "mean_basin_volumes_Å3": {"Mg": 6.2, "Ag": 24.8, "In": 22.5}}, "structure": {"cell": {"a": 8.142, "c": 5.756}, "sites": [["Mg", "6g", 0.357, 0, 0.25], ["Ag", "4d", "1/3", "2/3", 0], ["Ag", "6g", 0.682, 0, 0.25], ["In", "2b", 0, 0, 0]], "relaxed_in": "r²SCAN", "starting_structure": "a calculated one from the Alexandria database"}, "ground_state": {"method": "r²SCAN", "program": "our DFT code", "energy_above_hull_meV_per_atom": 48, "magnetic_order": "none"}, "run_times": {"this_property": ["Our DFT code, r²SCAN single point with Bader charges (18 atoms, 324 k-points): 58 s on 4 vCPUs (Intel Xeon)."]}}